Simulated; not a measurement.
{"formula": "ScAuGe", "space_group": "F-43m", "property": "relaxed structure and formation energy", "method": {"name": "r²SCAN", "program": "our DFT code", "known_error": "On alloys and other crystals with few anions or none in our tests, it missed measured formation enthalpies by 0.05 eV per atom and volumes by 1.5% on average. Its competing phases and elements may have used any of our builds. Put on one zero, their energies agreed within 0.13 meV per atom in nine of ten, but about one magnetic run in fifty ended in another state."}, "notes": ["A learned potential took the relaxation's first steps, and DFT finished it. No distortion of lower symmetry was looked for, except any that an order of spins or orbitals brings, so the crystal may be unstable against one.", "The values with spin–orbit coupling rest on a further run, with no atom moved. All the others leave it out. In our tests on six compounds, our DFT code and VASP differed by 0.01 eV per atom on average in the coupling's effect on the formation energy.", "The hull is built from a list of measured and predicted phases of these elements, in the same method. Most of those were relaxed by a learned potential and then loosely by DFT, which in a few left the potential's cell as it was.", "In our tests the cohesive energies of 22 transition metals missed by 0.4 eV per atom on average, and a compound carries its elements' errors in proportion.", "The formation energy is relative to hcp Sc (ferromagnetic in r²SCAN, unlike the real metal; the moments lower that metal by about 40 meV per Sc atom), fcc Au and diamond Ge.", "The relaxed crystal is itself among the listed phases, one from the Materials Project.", "In an intermetallic compound, boride, carbide or silicide of a transition metal, the gap in r²SCAN can be too wide as well as too narrow.", "With spin–orbit coupling a gap in r²SCAN is usually too narrow, so it needn't be nearer the real one than the gap without."], "caution": "Some of these results are doubtful; see the notes after them.", "values": {"formation_energy_eV_per_atom": -0.775, "energy_above_hull_meV_per_atom": 11, "cohesive_energy_eV_per_atom": 4.55, "band_gap_eV": 0.39, "gap_is_direct": false, "least_direct_gap_eV": 0.99, "density_g_per_cm3": 8.62, "volume_Å3_per_atom": 20.19, "magnetic_order": "none", "formation_energy_with_spin_orbit_eV_per_atom": -0.808, "band_gap_with_spin_orbit_eV": 0.23, "least_direct_gap_with_spin_orbit_eV": 0.81, "dimensions_of_bonding": 3, "is_polar": false, "nearest_neighbours_Å": {"Au–Ge": 2.7, "Sc–Au": 2.7}, "neighbours": {"Sc": "4 Au at 2.70 Å and 6 Ge at 3.12 Å", "Au": "4 Ge at 2.70 Å and 4 Sc at 2.70 Å", "Ge": "4 Au at 2.70 Å and 6 Sc at 3.12 Å"}, "lowest_mixture_of_other_formulas": [{"formula": "ScAu2", "space_group": "I4/mmm", "share_of_atoms": 0.5, "formation_energy_eV_per_atom": -0.874, "structure_is_from": "the Materials Project"}, {"formula": "ScGe", "space_group": "Cmcm", "share_of_atoms": 0.333, "formation_energy_eV_per_atom": -0.895, "structure_is_from": "the Materials Project"}, {"formula": "Ge", "share_of_atoms": 0.167}], "energy_above_that_mixture_meV_per_atom": -40}, "measured": ["Measured on ScGeAu (P63mc): volume 18.34 Å³/atom (diffraction)."], "structure": {"cell": {"a": 6.234}, "sites": [["Sc", "4a", 0, 0, 0], ["Au", "4c", 0.25, 0.25, 0.25], ["Ge", "4b", 0.5, 0.5, 0.5]], "relaxed_in": "r²SCAN", "before_relaxation": {"source": "a calculated one from the Materials Project", "space_group": "F-43m", "cell": {"a": 6.294}, "sites": [["Sc", "4a", 0, 0, 0], ["Au", "4c", 0.25, 0.25, 0.25], ["Ge", "4b", 0.5, 0.5, 0.5]]}}, "notes_on_the_results": {"notes": ["With a gap as narrow as this crystal's, r²SCAN can put the wrong valley lowest, as it does in Ge.", "The crystal lies 11 meV per atom above another structure of this formula, a measured one (COD 1510169) in space group P6_3mc. That structure has a formation energy of −0.786 eV per atom and 18.6 Å³ per atom, and is listed with 6 atoms in its primitive cell. On its own mesh of k-points, that structure's gap is zero in r²SCAN.", "No moments survive from a start with parallel spins.", "The band gap is indirect, from Γ to X. The least direct gap lies at Γ."]}, "run_times": {"relaxation_and_ground_state": ["The learned potential PET-MAD, first guess at the structure, which DFT may not use (3 atoms): 11 s on 4 vCPUs (AMD EPYC).", "Our DFT code, r²SCAN single point, 4 runs (3 atoms): from 4 s (6×6×6 k-mesh) to 6 s (864 k-points) on 4 vCPUs (AMD EPYC), summing to 21 s.", "Our DFT code, r²SCAN relaxation (3 atoms, 7×7×7 k-mesh, 4 steps): 6 s on 4 vCPUs (AMD EPYC).", "Our DFT code, r²SCAN single point with band energies, 2 runs (3 atoms, 7×7×7 k-mesh): 5 s (bands at 5 k-points) and 6 s (bands at 73 k-points) on 4 vCPUs (AMD EPYC).", "Our DFT code, r²SCAN+SOC single point with band energies, 2 runs (3 atoms, 6×6×6 k-mesh): 6 s (bands at 9 k-points) and 7 s (with a search for the band edges over many further k-points) on 4 vCPUs (AMD EPYC).", "Together these used 4.1 vCPU-minutes."]}}